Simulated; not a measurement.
{"formula": "C5H5BF3NO", "space_group": "P-1", "property": "Bader charges", "method": {"name": "r²SCAN+rVV10, with Bader's analysis of the density", "program": "our DFT code", "known_error": "In our tests on over 100 crystals, our DFT code's and VASP's mean charges of an element differed by 0.01 e in the median, and by about 0.3 e at most, in perchlorates, where our DFT code's match a calculation with all the electrons."}, "notes": ["Sites are numbered by element in the order of the structure's list, and are given only where an element's atoms differ by 0.05 e or more.", "A Bader charge is not an oxidation state: in a salt it's usually smaller, and in an alloy it also counts how the atoms share the space.", "Our own script averages the atoms' charges, and gives any maximum of the density on a bond between two like atoms of a non-metal or metalloid to those atoms.", "The remaining notes are on the crystal's structure and ground state.", "In a crystal of molecules, the gap in r²SCAN+rVV10 was typically 35 to 45% narrower than by G₀W₀ in our tests."], "structure": {"cell": {"a": 4.496, "b": 7.669, "c": 8.907, "alpha": 97.14, "beta": 93.4, "gamma": 95.02}, "sites": [["C", "2i", 0.0142, 0.196, 0.2817], ["C", "2i", 0.1294, 0.7045, 0.6048], ["C", "2i", 0.1942, 0.0617, 0.2985], ["C", "2i", 0.2324, 0.6117, 0.8294], ["C", "2i", 0.2842, 0.5849, 0.6749], ["H", "2i", 0.0227, 0.2141, 0.0449], ["H", "2i", 0.1143, 0.7203, 0.4859], ["H", "2i", 0.2375, 0.0264, 0.412], ["H", "2i", 0.3089, 0.5433, 0.9208], ["H", "2i", 0.4181, 0.4869, 0.6242], ["B", "2i", 0.4839, 0.8215, 0.2083], ["O", "2i", 0.3134, 0.9801, 0.1869], ["N", "2i", 0.0565, 0.7424, 0.8542], ["F", "2i", 0.28, 0.6728, 0.1835], ["F", "2i", 0.3071, 0.1835, 0.8996], ["F", "2i", 0.3804, 0.1583, 0.6455]], "relaxed_in": "r²SCAN+rVV10", "starting_structure": "a measured one from the Crystallography Open Database"}, "values": {"mean_charges_e": {"C": 0.34, "H": 0.21, "B": 2.5, "O": -1.32, "N": -1.33, "F": -0.86}, "charges_of_unlike_sites_e": {"C1": 0.44, "C2": -0.04, "C3": 0.79, "C4": 0.51, "C5": 0.0, "H1": 0.53, "H2": 0.12, "H3": 0.14, "H4": 0.14, "H5": 0.1}, "mean_basin_volumes_Å3": {"C": 10.0, "H": 5.1, "B": 1.1, "O": 14.3, "N": 14.1, "F": 15.5}}, "ground_state": {"method": "r²SCAN+rVV10", "program": "our DFT code", "energy_above_hull_meV_per_atom": 218, "magnetic_order": "none"}, "notes_on_the_results": {"notes": ["The remaining notes are on the crystal's structure and ground state.", "Its volume ends 7% smaller than in the measured structure from which it began. The calculation leaves out thermal and zero-point expansion."]}, "run_times": {"this_property": ["Our DFT code, r²SCAN+rVV10 single point with Bader charges (32 atoms, 140 k-points): 23 s on 16 vCPUs (AMD EPYC)."]}}